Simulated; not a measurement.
{"formula": "CuBr2", "space_group": "C2/m", "property": "relaxed structure and formation energy", "method": {"name": "r²SCAN+rVV10", "program": "dft", "known_error": "On crystals of molecules or chains in our tests, it missed measured formation enthalpies by 0.07 eV per atom and volumes by 3% on average. Its competing phases and elements may have used any of our builds. Put on one zero, their energies agreed within 0.13 meV per atom in nine of ten, but about one magnetic run in fifty ended in another state."}, "notes": ["A learned potential took the relaxation's first steps, and DFT finished it. No distortion of lower symmetry was looked for, except any that an order of spins or orbitals brings, so the crystal may be unstable against one.", "The hull is built from a list of measured and predicted phases of these elements, in the same method. Most of those were relaxed by a learned potential and then loosely by DFT, which in a few left the potential's cell as it was.", "In our tests the cohesive energies of 22 transition metals missed by 0.4 eV per atom on average, and a compound carries its elements' errors in proportion.", "The formation energy is relative to fcc Cu and solid Br₂.", "r²SCAN binds monovalent Cu in halides too weakly against divalent Cu and the metal, by 0.3 to 0.5 eV for each Cu atom in our tests against measurement. So it makes the real CuCl, CuBr and CuI unstable, and halides with less Cu too stable.", "Its gap is called direct or indirect in the zone of the magnetic cell, which is 4 times as large as the crystal's primitive cell and folds its bands.", "Without a U, the gap in r²SCAN+rVV10 of a compound with moments on an open d shell can be several times too narrow.", "r²SCAN+rVV10 can choose the wrong magnetic order, or give one to a crystal that really has none."], "caution": "Some of these results are doubtful; see the notes after them.", "values": {"formation_energy_eV_per_atom": -0.423, "energy_above_hull_meV_per_atom": 0, "cohesive_energy_eV_per_atom": 2.79, "band_gap_eV": 0.67, "gap_is_direct": false, "least_direct_gap_eV": 0.82, "density_g_per_cm3": 4.93, "volume_Å3_per_atom": 25.07, "magnetic_order": "antiferromagnetic", "kind_of_order_is_decided_in_this_method": true, "net_moment_μB_per_formula_unit": 0.0, "dimensions_of_bonding": 1, "is_polar": false, "nearest_neighbours_Å": {"Cu–Br": 2.42}, "neighbours": {"Cu": "6 Br (4 at 2.42 and 2 at 3.10 Å)", "Br": "3 Cu (2 at 2.42 and 1 at 3.10 Å, the nearest two 92° apart)"}, "shortest_distances_of_other_pairs_Å": {"Cu–Cu": 3.48}, "lowest_mixture_of_other_formulas": [{"formula": "Cu2Br3", "space_group": "Imm2", "share_of_atoms": 0.556, "formation_energy_eV_per_atom": -0.388, "structure_is_from": "OQMD"}, {"formula": "CuBr3", "space_group": "P-1", "share_of_atoms": 0.444, "formation_energy_eV_per_atom": -0.27, "structure_is_from": "Alexandria"}], "energy_above_that_mixture_meV_per_atom": -88}, "measured": ["Measured at an unlisted temperature: a = 7.210 Å, b = 3.474 Å, c = 7.048 Å and β = 119.61° (Oeckler and Simon, Zeitschrift für Kristallographie - New Crystal Structures 215, 13, 2000; COD 8101226). The relaxed volume is 2.0% smaller. In the measured cell, the relaxed fractional coordinates put every atom within 0.02 Å of its measured place.", "The measured enthalpy of formation is −0.478 eV per atom, at 298 K, by solution calorimetry, taken here to be of the form with space group C2/m (Ko and Richardson, Bureau of Mines Report of Investigations 8078, 1975). Measured enthalpies take bromine as liquid, and the calculation as solid.", "The measured magnetic order is antiferromagnetic, in a helix that runs along the 3.47 Å axis, at 1.8 K, by neutron diffraction, on a powder (Zhao et al., arXiv:1205.5318, 2012).", "The measured ordered moment of its Cu atoms is 0.39 μB, at 1.8 K, by neutron diffraction, on a powder (Zhao et al., arXiv:1205.5318, 2012).", "The measured Néel temperature is 73.5 K, by heat capacity, on crystalline flakes (Zhao et al., arXiv:1205.5318, 2012).", "A measured enthalpy of formation is usually for about 298 K, and from the elements in their standard states. It includes zero-point motion and the heat that the compound and its elements take up from 0 K, which a calculated formation energy leaves out.", "A real order can be non-collinear, or repeat over a longer distance than any of the few arrangements that are calculated.", "An ordered moment that is measured by neutrons includes the orbital part, and in an antiferromagnet is lowered by zero-point fluctuations of the spins, while a calculated one is the spin within a sphere.", "Measured: cohesive energy 2.27 eV per atom (heats of formation).", "Measured: cohesive energy 169 kcal/mol (298 K).", "Measured: density 4.77 g/cm³ (monoclinic, 298 K).", "Measured: density 4.71 g/cm³ (293 K).", "Measured: formation enthalpy -142 kJ/mol, or -0.491 eV/atom (monoclinic).", "Measured: formation enthalpy -34 kcal/mol (298 K).", "Measured: formation enthalpy -139 kJ/mol (298 K).", "Measured: volume 25.58 Å³/atom (293 K, diffraction)."], "structure": {"cell": {"a": 7.095, "b": 3.475, "c": 6.984, "beta": 119.11}, "sites": [["Cu", "2a", 0, 0, 0], ["Br", "4i", 0.2694, 0, 0.7595]], "relaxed_in": "r²SCAN+rVV10", "before_relaxation": {"source": "a measured one from the Crystallography Open Database", "space_group": "C2/m", "cell": {"a": 7.21, "b": 3.474, "c": 7.048, "beta": 119.61}, "sites": [["Cu", "2a", 0, 0, 0], ["Br", "4i", 0.2712, 0, 0.7611]]}}, "notes_on_the_results": {"notes": ["Through its 6 Br, Cu shares edges with 6 Cu.", "The strongest bonds, judged by their lengths, form chains, and the shortest contact between those is Cu–Br at 3.10 Å.", "Learned potentials relaxed some other structures of this formula and put them higher, and DFT didn't calculate them, so one may still be lower.", "A non-collinear magnetic order, of which none was calculated, is likely to be lower.", "In its magnetic order, a distortion strains the crystal by up to 0.2% and shifts atoms by up to 0.01 Å, which is averaged out in the structure that is given."]}, "run_times": {"relaxation_and_ground_state": ["r²SCAN+rVV10 single point, 7 runs: from 4 s (3 atoms, 256 k-points, light settings) to 12 s (3 atoms, 512 k-points, spin-polarised) on 4 vCPUs (AMD EPYC), summing to 51 s.", "r²SCAN+rVV10 single point, 6 runs (spin-polarised, light settings): from 5 s (6 atoms, 128 k-points) to 8 s (12 atoms, 64 k-points) on 16 vCPUs (AMD EPYC), summing to 38 s.", "r²SCAN+rVV10 relaxation, 6 runs (spin-polarised): from 6 s (3 atoms, 256 k-points, 2 steps) to 20 s (6 atoms, 400 k-points, 7 steps) on 16 vCPUs (AMD EPYC), summing to 80 s.", "r²SCAN+rVV10 single point with band energies, 3 runs (12 atoms, 200 k-points, spin-polarised): from 22 s (bands at 30 k-points) to 33 s (bands at 245 k-points) on 16 vCPUs (AMD EPYC), summing to 78 s.", "Together these used 56 vCPU-minutes."]}}